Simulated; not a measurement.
{"material": "amorphous Ca₀.₆Y₀.₄O₁.₂ on GaN", "family": "amorphous insulators on GaN and silicon carbide", "design": {"channel": "GaN", "host": "Ca", "guest": "Y", "share": 0.4, "nitrogen": 0}, "what": "one periodic stack of partly crystallised Ca₀.₆Y₀.₄O₁.₂ and GaN(0001), with two interfaces", "formula": "Ca30Ga120Y20H18N120O69", "method": "Quenched from the melt with the learned potential PET-MAD, and partly relaxed in r²SCAN with the channel's inner planes held. The barriers use this stack's line-up, HSE06 edges for the channel, and dielectric-dependent PBE0 edges for the vibrating glass. The channel is two mirrored halves, whose backs are capped with hydrogen and face each other across a gap.", "check_against_measurements": {"summary": "Barriers for holes were compared with 18 photoemission values from three groups, mostly of simple oxides on GaN. A change of insulator within one group's values was 0.63 eV off, against 1.03 eV for predicting no change, but among the metal oxides alone it was hardly better than predicting no change. Barriers for electrons failed the same check (1.6 eV off, no better than no change), and oxynitrides, the interface's own dipole and the other properties are unchecked.", "properties": {"barrier for holes": {"bar": "missed, with an error in a change of 0.63 eV, where 0.5 was allowed and predicting no change gives 1.03", "least_change_taken_as_resolved": "0.65 eV"}}, "failed": {"barrier for electrons": "an error in a change of 1.63 eV, against a bar of 0.50 and 1.60 for predicting no change"}}, "known_limit": "Against 12 measured cases on GaN and SiC, ten of this method's conduction edges were within about 0.8 eV, as often high as low. MgO's was about 3 eV too low, and that of an oxide of Al and Ti 1.5 eV too high. So a change in the barrier for electrons between insulators was no better than predicting none.", "caveats": ["By our own rule, a cell is partly crystallised if its cations' strongest Bragg peak is over half a perfect crystal's. Glassy ones have 0.15 to 0.4 of it, and some lie between.", "The hybrid's gaps of these glasses can miss those of real films by about 2 eV either way. Silica's is 9.9 eV against a measured 8.9 (Afanas'ev and Stesmans, 2000), and MgO's barriers on GaN are 2.3 eV for holes and 0.1 for electrons, against a measured 1.2 and 2.8 (Supardan and colleagues, 2019)."], "caution": "Some of these results are doubtful; see the notes after them.", "quench_ps": 13.8, "partly_crystallised": true, "strongest_bragg_peak_of_the_cations": 0.784, "barriers_ev": {"electrons": 0.569, "holes": 1.466}, "r2scan_gap_at_one_k_point_ev": 2.162, "largest_force_left_ev_angstrom": 0.096, "structure_from_learned_potential": {"lattice_angstrom": [[9.567, 5.524, 0.0], [-9.567, 5.524, 0.0], [0.0, 0.0, 50.888]], "sites_fractional": [["Ga", 0.0023, 0.5053, 0.5436], ["Ga", 0.1728, 0.8572, 0.5528], ["Ga", 0.9883, 0.0014, 0.553], ["Ga", 0.1771, 0.3349, 0.5534], ["Ga", 0.319, 0.6622, 0.5534], ["Ga", 0.3373, 0.1738, 0.5526], ["Ga", 0.5158, 0.5108, 0.5524], ["Ga", 0.6623, 0.8346, 0.5518], ["Ga", 0.5069, 0.0001, 0.5518], ["Ga", 0.6629, 0.3274, 0.5499], ["Ga", 0.8444, 0.6736, 0.5515], ["Ga", 0.8433, 0.1834, 0.5515], ["N", 0.1643, 0.6797, 0.5388], ["N", 0.3446, 0.011, 0.539], ["N", 0.1645, 0.1647, 0.54], ["N", 0.3404, 0.5054, 0.5407], ["N", 0.4903, 0.8263, 0.5393], ["N", 0.5018, 0.3389, 0.5383], ["N", 0.678, 0.6757, 0.5387], ["N", 0.8277, 0.0071, 0.5388], ["N", 0.6706, 0.1666, 0.5378], ["N", 0.8315, 0.4993, 0.5383], ["N", 0.0028, 0.8432, 0.5386], ["N", 0.0151, 0.344, 0.5379], ["Ga", 0.1694, 0.6711, 0.4998], ["Ga", 0.3354, 0.002, 0.5008], ["Ga", 0.1662, 0.1657, 0.5012], ["Ga", 0.3345, 0.5008, 0.5015], ["Ga", 0.4988, 0.8324, 0.5009], ["Ga", 0.4992, 0.3338, 0.5004], ["Ga", 0.6679, 0.6679, 0.5006], ["Ga", 0.8325, 0.0004, 0.5008], ["Ga", 0.6669, 0.1657, 0.5001], ["Ga", 0.8309, 0.5, 0.4994], ["Ga", 0.0007, 0.8351, 0.5007], ["Ga", 0.0019, 0.3322, 0.4994], ["N", 0.0, 0.5, 0.4877], ["N", 0.1667, 0.8333, 0.4877], ["N", 0.0, 0.0, 0.4877], ["N", 0.1667, 0.3333, 0.4877], ["N", 0.3333, 0.6667, 0.4877], ["N", 0.3333, 0.1667, 0.4877], ["N", 0.5, 0.5, 0.4877], ["N", 0.6667, 0.8333, 0.4877], ["N", 0.5, 0.0, 0.4877], ["N", 0.6667, 0.3333, 0.4877], ["N", 0.8333, 0.6667, 0.4877], ["N", 0.8333, 0.1667, 0.4877], ["Ga", 0.0, 0.5, 0.4493], ["Ga", 0.1667, 0.8333, 0.4493], ["Ga", 0.0, 0.0, 0.4493], ["Ga", 0.1667, 0.3333, 0.4493], ["Ga", 0.3333, 0.6667, 0.4493], ["Ga", 0.3333, 0.1667, 0.4493], ["Ga", 0.5, 0.5, 0.4493], ["Ga", 0.6667, 0.8333, 0.4493], ["Ga", 0.5, 0.0, 0.4493], ["Ga", 0.6667, 0.3333, 0.4493], ["Ga", 0.8333, 0.6667, 0.4493], ["Ga", 0.8333, 0.1667, 0.4493], ["N", 0.1667, 0.6667, 0.4367], ["N", 0.3333, 1.0, 0.4367], ["N", 0.1667, 0.1667, 0.4367], ["N", 0.3333, 0.5, 0.4367], ["N", 0.5, 0.8333, 0.4367], ["N", 0.5, 0.3333, 0.4367], ["N", 0.6667, 0.6667, 0.4367], ["N", 0.8333, 1.0, 0.4367], ["N", 0.6667, 0.1667, 0.4367], ["N", 0.8333, 0.5, 0.4367], ["N", 0.0, 0.8333, 0.4367], ["N", 1.0, 0.3333, 0.4367], ["Ga", 0.1667, 0.6667, 0.3983], ["Ga", 0.3333, 1.0, 0.3983], ["Ga", 0.1667, 0.1667, 0.3983], ["Ga", 0.3333, 0.5, 0.3983], ["Ga", 0.5, 0.8333, 0.3983], ["Ga", 0.5, 0.3333, 0.3983], ["Ga", 0.6667, 0.6667, 0.3983], ["Ga", 0.8333, 1.0, 0.3983], ["Ga", 0.6667, 0.1667, 0.3983], ["Ga", 0.8333, 0.5, 0.3983], ["Ga", 0.0, 0.8333, 0.3983], ["Ga", 1.0, 0.3333, 0.3983], ["N", 0.0, 0.5, 0.3857], ["N", 0.1667, 0.8333, 0.3857], ["N", 0.0, 0.0, 0.3857], ["N", 0.1667, 0.3333, 0.3857], ["N", 0.3333, 0.6667, 0.3857], ["N", 0.3333, 0.1667, 0.3857], ["N", 0.5, 0.5, 0.3857], ["N", 0.6667, 0.8333, 0.3857], ["N", 0.5, 0.0, 0.3857], ["N", 0.6667, 0.3333, 0.3857], ["N", 0.8333, 0.6667, 0.3857], ["N", 0.8333, 0.1667, 0.3857], ["Ga", 0.0, 0.5, 0.3472], ["Ga", 0.1667, 0.8333, 0.3472], ["Ga", 0.0, 0.0, 0.3472], ["Ga", 0.1667, 0.3333, 0.3472], ["Ga", 0.3333, 0.6667, 0.3472], ["Ga", 0.3333, 0.1667, 0.3472], ["Ga", 0.5, 0.5, 0.3472], ["Ga", 0.6667, 0.8333, 0.3472], ["Ga", 0.5, 0.0, 0.3472], ["Ga", 0.6667, 0.3333, 0.3472], ["Ga", 0.8333, 0.6667, 0.3472], ["Ga", 0.8333, 0.1667, 0.3472], ["N", 0.1667, 0.6667, 0.3346], ["N", 0.3333, 1.0, 0.3346], ["N", 0.1667, 0.1667, 0.3346], ["N", 0.3333, 0.5, 0.3346], ["N", 0.5, 0.8333, 0.3346], ["N", 0.5, 0.3333, 0.3346], ["N", 0.6667, 0.6667, 0.3346], ["N", 0.8333, 1.0, 0.3346], ["N", 0.6667, 0.1667, 0.3346], ["N", 0.8333, 0.5, 0.3346], ["N", 0.0, 0.8333, 0.3346], ["N", 1.0, 0.3333, 0.3346], ["H", 0.3333, 1.0, 0.3146], ["H", 0.1667, 0.1667, 0.3146], ["H", 0.3333, 0.5, 0.3146], ["H", 0.5, 0.8333, 0.3146], ["H", 0.6667, 0.6667, 0.3146], ["H", 0.6667, 0.1667, 0.3146], ["H", 0.8333, 0.5, 0.3146], ["H", 0.0, 0.8333, 0.3146], ["H", 1.0, 0.3333, 0.3146], ["Ga", 0.0024, 0.5041, 0.9991], ["Ga", 0.1689, 0.8351, 0.0048], ["Ga", 0.0328, 0.0117, 0.9984], ["Ga", 0.1626, 0.3333, 0.9976], ["Ga", 0.3408, 0.669, 0.9974], ["Ga", 0.3208, 0.1564, 0.0002], ["Ga", 0.4932, 0.4864, 0.9987], ["Ga", 0.6731, 0.8286, 0.9999], ["Ga", 0.4997, 0.9976, 0.0003], ["Ga", 0.6741, 0.3302, 0.9971], ["Ga", 0.8288, 0.6621, 0.9975], ["Ga", 0.8361, 0.1629, 0.0082], ["N", 0.1725, 0.6688, 0.0121], ["N", 0.3351, 0.9986, 0.0139], ["N", 0.1713, 0.1809, 0.015], ["N", 0.3299, 0.4987, 0.0114], ["N", 0.5064, 0.8338, 0.0124], ["N", 0.501, 0.3198, 0.0111], ["N", 0.6627, 0.6573, 0.0123], ["N", 0.848, 0.9991, 0.0109], ["N", 0.6682, 0.1637, 0.013], ["N", 0.8337, 0.499, 0.012], ["N", 0.9982, 0.8307, 0.0116], ["N", 0.9996, 0.3361, 0.0128], ["Ga", 0.1682, 0.666, 0.051], ["Ga", 0.3344, 0.0011, 0.0519], ["Ga", 0.1672, 0.1691, 0.0518], ["Ga", 0.333, 0.4996, 0.0498], ["Ga", 0.5001, 0.8325, 0.0505], ["Ga", 0.5004, 0.3316, 0.0499], ["Ga", 0.6657, 0.6642, 0.0504], ["Ga", 0.8351, 0.9971, 0.0512], ["Ga", 0.6647, 0.1672, 0.0517], ["Ga", 0.8329, 0.4998, 0.0501], ["Ga", 0.998, 0.8324, 0.0509], ["Ga", 0.0032, 0.3363, 0.0515], ["N", 0.0, 0.5, 0.0636], ["N", 0.1667, 0.8333, 0.0636], ["N", 0.0, 0.0, 0.0636], ["N", 0.1667, 0.3333, 0.0636], ["N", 0.3333, 0.6667, 0.0636], ["N", 0.3333, 0.1667, 0.0636], ["N", 0.5, 0.5, 0.0636], ["N", 0.6667, 0.8333, 0.0636], ["N", 0.5, 0.0, 0.0636], ["N", 0.6667, 0.3333, 0.0636], ["N", 0.8333, 0.6667, 0.0636], ["N", 0.8333, 0.1667, 0.0636], ["Ga", 0.0, 0.5, 0.1021], ["Ga", 0.1667, 0.8333, 0.1021], ["Ga", 0.0, 0.0, 0.1021], ["Ga", 0.1667, 0.3333, 0.1021], ["Ga", 0.3333, 0.6667, 0.1021], ["Ga", 0.3333, 0.1667, 0.1021], ["Ga", 0.5, 0.5, 0.1021], ["Ga", 0.6667, 0.8333, 0.1021], ["Ga", 0.5, 0.0, 0.1021], ["Ga", 0.6667, 0.3333, 0.1021], ["Ga", 0.8333, 0.6667, 0.1021], ["Ga", 0.8333, 0.1667, 0.1021], ["N", 0.1667, 0.6667, 0.1147], ["N", 0.3333, 1.0, 0.1147], ["N", 0.1667, 0.1667, 0.1147], ["N", 0.3333, 0.5, 0.1147], ["N", 0.5, 0.8333, 0.1147], ["N", 0.5, 0.3333, 0.1147], ["N", 0.6667, 0.6667, 0.1147], ["N", 0.8333, 1.0, 0.1147], ["N", 0.6667, 0.1667, 0.1147], ["N", 0.8333, 0.5, 0.1147], ["N", 0.0, 0.8333, 0.1147], ["N", 1.0, 0.3333, 0.1147], ["Ga", 0.1667, 0.6667, 0.1531], ["Ga", 0.3333, 1.0, 0.1531], ["Ga", 0.1667, 0.1667, 0.1531], ["Ga", 0.3333, 0.5, 0.1531], ["Ga", 0.5, 0.8333, 0.1531], ["Ga", 0.5, 0.3333, 0.1531], ["Ga", 0.6667, 0.6667, 0.1531], ["Ga", 0.8333, 1.0, 0.1531], ["Ga", 0.6667, 0.1667, 0.1531], ["Ga", 0.8333, 0.5, 0.1531], ["Ga", 0.0, 0.8333, 0.1531], ["Ga", 1.0, 0.3333, 0.1531], ["N", 0.0, 0.5, 0.1657], ["N", 0.1667, 0.8333, 0.1657], ["N", 0.0, 0.0, 0.1657], ["N", 0.1667, 0.3333, 0.1657], ["N", 0.3333, 0.6667, 0.1657], ["N", 0.3333, 0.1667, 0.1657], ["N", 0.5, 0.5, 0.1657], ["N", 0.6667, 0.8333, 0.1657], ["N", 0.5, 0.0, 0.1657], ["N", 0.6667, 0.3333, 0.1657], ["N", 0.8333, 0.6667, 0.1657], ["N", 0.8333, 0.1667, 0.1657], ["Ga", 0.0, 0.5, 0.2042], ["Ga", 0.1667, 0.8333, 0.2042], ["Ga", 0.0, 0.0, 0.2042], ["Ga", 0.1667, 0.3333, 0.2042], ["Ga", 0.3333, 0.6667, 0.2042], ["Ga", 0.3333, 0.1667, 0.2042], ["Ga", 0.5, 0.5, 0.2042], ["Ga", 0.6667, 0.8333, 0.2042], ["Ga", 0.5, 0.0, 0.2042], ["Ga", 0.6667, 0.3333, 0.2042], ["Ga", 0.8333, 0.6667, 0.2042], ["Ga", 0.8333, 0.1667, 0.2042], ["N", 0.1667, 0.6667, 0.2167], ["N", 0.3333, 1.0, 0.2167], ["N", 0.1667, 0.1667, 0.2167], ["N", 0.3333, 0.5, 0.2167], ["N", 0.5, 0.8333, 0.2167], ["N", 0.5, 0.3333, 0.2167], ["N", 0.6667, 0.6667, 0.2167], ["N", 0.8333, 1.0, 0.2167], ["N", 0.6667, 0.1667, 0.2167], ["N", 0.8333, 0.5, 0.2167], ["N", 0.0, 0.8333, 0.2167], ["N", 1.0, 0.3333, 0.2167], ["H", 0.3333, 1.0, 0.2368], ["H", 0.1667, 0.1667, 0.2368], ["H", 0.3333, 0.5, 0.2368], ["H", 0.5, 0.8333, 0.2368], ["H", 0.6667, 0.6667, 0.2368], ["H", 0.6667, 0.1667, 0.2368], ["H", 0.8333, 0.5, 0.2368], ["H", 0.0, 0.8333, 0.2368], ["H", 1.0, 0.3333, 0.2368], ["Ca", 0.3538, 0.9046, 0.7311], ["O", 0.4344, 0.1074, 0.6926], ["Y", 0.7875, 0.1448, 0.7748], ["Y", 0.2122, 0.3387, 0.671], ["Y", 0.9961, 0.5325, 0.7165], ["O", 0.0132, 0.9052, 0.6452], ["Ca", 0.1113, 0.7247, 0.6092], ["Ca", 0.3236, 0.1243, 0.8298], ["Ca", 0.5638, 0.9795, 0.6671], ["O", 0.6859, 0.8837, 0.6443], ["O", 0.0847, 0.0636, 0.6972], ["O", 0.3546, 0.6813, 0.9615], ["O", 0.1966, 0.3298, 0.5897], ["O", 0.7653, 0.0711, 0.6961], ["Y", 0.5549, 0.3066, 0.6684], ["O", 0.0189, 0.5107, 0.9638], ["Ca", 0.976, 0.8801, 0.7293], ["O", 0.8678, 0.0125, 0.7467], ["O", 0.6432, 0.177, 0.6448], ["O", 0.4616, 0.4373, 0.9646], ["O", 0.8827, 0.2429, 0.5858], ["O", 0.4055, 0.1984, 0.9152], ["O", 0.2843, 0.202, 0.6499], ["O", 0.1664, 0.1986, 0.8311], ["O", 0.7171, 0.9898, 0.8057], ["O", 0.5917, 0.3563, 0.7452], ["Y", 0.4901, 0.1723, 0.7761], ["O", 0.003, 0.2105, 0.6496], ["Ca", 0.813, 0.4955, 0.774], ["O", 0.5289, 0.993, 0.5882], ["O", 0.6558, 0.3005, 0.5852], ["Ca", 0.9693, 0.4073, 0.8688], ["O", 0.6968, 0.0679, 0.9216], ["Y", 0.5445, 0.8653, 0.9438], ["O", 0.6404, 0.8237, 0.5874], ["Ca", 0.5546, 0.159, 0.9344], ["Ca", 0.6081, 0.6124, 0.9389], ["O", 0.9407, 0.9915, 0.5882], ["Ca", 0.9052, 0.6762, 0.6647], ["Y", 0.8539, 0.5078, 0.9383], ["Ca", 0.8899, 0.2439, 0.9431], ["O", 0.5432, 0.3443, 0.6289], ["O", 0.8229, 0.1607, 0.8586], ["Ca", 0.4467, 0.7791, 0.6098], ["O", 0.5488, 0.8928, 0.8559], ["Ca", 0.2899, 0.2654, 0.9413], ["O", 0.4416, 0.6147, 0.8033], ["O", 0.3037, 0.0575, 0.7489], ["O", 0.5811, 0.6487, 0.7385], ["Ca", 0.7586, 0.0448, 0.6054], ["O", 0.4562, 0.7946, 0.7504], ["O", 0.5645, 0.5265, 0.5877], ["Ca", 0.6901, 0.5538, 0.7181], ["Ca", 0.655, 0.734, 0.8259], ["Ca", 0.3567, 0.2381, 0.723], ["O", 0.2178, 0.665, 0.7201], ["Ca", 0.995, 0.2039, 0.7214], ["O", 0.9708, 0.4183, 0.9142], ["Ca", 0.6559, 0.4173, 0.8292], ["O", 0.8462, 0.5117, 0.8552], ["O", 0.7816, 0.4269, 0.6895], ["O", 0.7238, 0.5967, 0.7992], ["O", 0.4688, 0.7524, 0.6924], ["O", 0.4414, 0.3069, 0.8008], ["Ca", 0.8041, 0.6587, 0.8744], ["Ca", 0.9338, 0.0708, 0.8359], ["Ca", 0.4123, 0.6196, 0.8806], ["O", 0.503, 0.4531, 0.6881], ["O", 0.1147, 0.3018, 0.9619], ["Ca", 0.4691, 0.8314, 0.7939], ["O", 0.7202, 0.3188, 0.9617], ["Y", 0.4987, 0.3643, 0.8889], ["O", 0.5199, 0.222, 0.8544], ["O", 0.9098, 0.6443, 0.7378], ["O", 0.3564, 0.5299, 0.6458], ["Y", 0.7456, 0.4821, 0.6098], ["O", 0.8187, 0.8652, 0.8588], ["O", 0.719, 0.2755, 0.7965], ["O", 0.7177, 0.6206, 0.6411], ["O", 0.487, 0.0026, 0.9651], ["O", 0.9037, 0.3353, 0.7408], ["O", 0.3407, 0.8469, 0.6433], ["Y", 0.6173, 0.0956, 0.8371], ["Y", 0.3925, 0.3948, 0.6121], ["Y", 0.6626, 0.8791, 0.7279], ["O", 0.9458, 0.5178, 0.6306], ["Y", 0.2049, 0.9959, 0.6713], ["O", 0.5781, 0.7674, 0.909], ["Ca", 0.6857, 0.23, 0.7193], ["O", 0.1912, 0.9131, 0.5875], ["O", 0.2109, 0.4952, 0.8558], ["Ca", 0.7927, 0.7869, 0.6086], ["Y", 0.3686, 0.5968, 0.7275], ["O", 0.6989, 0.5153, 0.9092], ["O", 0.374, 0.4484, 0.9095], ["Y", 0.4914, 0.1402, 0.609], ["O", 0.1156, 0.7742, 0.6851], ["Ca", 0.1877, 0.5047, 0.9388], ["Ca", 0.8772, 0.3252, 0.6597], ["Y", 0.25, 0.6829, 0.6742], ["Y", 0.3132, 0.4278, 0.83], ["O", 0.2367, 0.3621, 0.7171], ["Ca", 0.135, 0.0717, 0.6094], ["O", 0.7856, 0.7874, 0.6949], ["O", 0.435, 0.0149, 0.8077], ["Y", 0.8882, 0.9915, 0.6683], ["O", 0.8862, 0.6686, 0.5868], ["O", 0.5273, 0.5257, 0.8538], ["O", 0.6824, 0.8257, 0.9645], ["O", 0.183, 0.0554, 0.9733], ["O", 0.2474, 0.6345, 0.5886], ["O", 0.0891, 0.4604, 0.6809], ["Ca", 0.0641, 0.4009, 0.6073], ["O", 0.6086, 0.0712, 0.7505], ["Ca", 0.5316, 0.5137, 0.7771], ["Y", 0.7093, 0.9544, 0.8842], ["Y", 0.578, 0.6579, 0.6661], ["O", 0.8194, 0.6482, 0.962], ["O", 0.352, 0.1998, 0.5889]]}, "structure_after_r2scan": {"lattice_angstrom": [[9.567, 5.524, 0.0], [-9.567, 5.524, 0.0], [0.0, 0.0, 50.888]], "sites_fractional": [["Ga", 0.0, 0.5035, 0.544], ["Ga", 0.1701, 0.8533, 0.5533], ["Ga", 0.9853, 0.9985, 0.5528], ["Ga", 0.1727, 0.3322, 0.5532], ["Ga", 0.3161, 0.6592, 0.5533], ["Ga", 0.3334, 0.1719, 0.5523], ["Ga", 0.5109, 0.508, 0.5522], ["Ga", 0.66, 0.8321, 0.5518], ["Ga", 0.5038, 0.9968, 0.5517], ["Ga", 0.6597, 0.325, 0.5497], ["Ga", 0.841, 0.6703, 0.5516], ["Ga", 0.8395, 0.1802, 0.5515], ["N", 0.1623, 0.6776, 0.5388], ["N", 0.3413, 0.0086, 0.5393], ["N", 0.1611, 0.1624, 0.5398], ["N", 0.3365, 0.5026, 0.5404], ["N", 0.4882, 0.8238, 0.5393], ["N", 0.4987, 0.3368, 0.5383], ["N", 0.6749, 0.6729, 0.5389], ["N", 0.8251, 0.0047, 0.5388], ["N", 0.6676, 0.1641, 0.5378], ["N", 0.8288, 0.4967, 0.5384], ["N", 0.0004, 0.84, 0.5389], ["N", 0.011, 0.3411, 0.5381], ["Ga", 0.1689, 0.6709, 0.5], ["Ga", 0.335, 0.0017, 0.501], ["Ga", 0.1656, 0.1654, 0.5012], ["Ga", 0.3341, 0.5005, 0.5014], ["Ga", 0.4985, 0.832, 0.5009], ["Ga", 0.4988, 0.3336, 0.5004], ["Ga", 0.6677, 0.6677, 0.5007], ["Ga", 0.8321, 0.0002, 0.5008], ["Ga", 0.6665, 0.1653, 0.5001], ["Ga", 0.8307, 0.4998, 0.4995], ["Ga", 0.0005, 0.8348, 0.5008], ["Ga", 0.0016, 0.3321, 0.4996], ["N", 0.0, 0.5, 0.4877], ["N", 0.1667, 0.8333, 0.4877], ["N", 0.0, 0.0, 0.4877], ["N", 0.1667, 0.3333, 0.4877], ["N", 0.3333, 0.6667, 0.4877], ["N", 0.3333, 0.1667, 0.4877], ["N", 0.5, 0.5, 0.4877], ["N", 0.6667, 0.8333, 0.4877], ["N", 0.5, 0.0, 0.4877], ["N", 0.6667, 0.3333, 0.4877], ["N", 0.8333, 0.6667, 0.4877], ["N", 0.8333, 0.1667, 0.4877], ["Ga", 0.0, 0.5, 0.4493], ["Ga", 0.1667, 0.8333, 0.4493], ["Ga", 0.0, 0.0, 0.4493], ["Ga", 0.1667, 0.3333, 0.4493], ["Ga", 0.3333, 0.6667, 0.4493], ["Ga", 0.3333, 0.1667, 0.4493], ["Ga", 0.5, 0.5, 0.4493], ["Ga", 0.6667, 0.8333, 0.4493], ["Ga", 0.5, 0.0, 0.4493], ["Ga", 0.6667, 0.3333, 0.4493], ["Ga", 0.8333, 0.6667, 0.4493], ["Ga", 0.8333, 0.1667, 0.4493], ["N", 0.1667, 0.6667, 0.4367], ["N", 0.3333, 1.0, 0.4367], ["N", 0.1667, 0.1667, 0.4367], ["N", 0.3333, 0.5, 0.4367], ["N", 0.5, 0.8333, 0.4367], ["N", 0.5, 0.3333, 0.4367], ["N", 0.6667, 0.6667, 0.4367], ["N", 0.8333, 1.0, 0.4367], ["N", 0.6667, 0.1667, 0.4367], ["N", 0.8333, 0.5, 0.4367], ["N", 0.0, 0.8333, 0.4367], ["N", 1.0, 0.3333, 0.4367], ["Ga", 0.1667, 0.6667, 0.3983], ["Ga", 0.3333, 1.0, 0.3983], ["Ga", 0.1667, 0.1667, 0.3983], ["Ga", 0.3333, 0.5, 0.3983], ["Ga", 0.5, 0.8333, 0.3983], ["Ga", 0.5, 0.3333, 0.3983], ["Ga", 0.6667, 0.6667, 0.3983], ["Ga", 0.8333, 1.0, 0.3983], ["Ga", 0.6667, 0.1667, 0.3983], ["Ga", 0.8333, 0.5, 0.3983], ["Ga", 0.0, 0.8333, 0.3983], ["Ga", 1.0, 0.3333, 0.3983], ["N", 0.0, 0.5, 0.3857], ["N", 0.1667, 0.8333, 0.3857], ["N", 0.0, 0.0, 0.3857], ["N", 0.1667, 0.3333, 0.3857], ["N", 0.3333, 0.6667, 0.3857], ["N", 0.3333, 0.1667, 0.3857], ["N", 0.5, 0.5, 0.3857], ["N", 0.6667, 0.8333, 0.3857], ["N", 0.5, 0.0, 0.3857], ["N", 0.6667, 0.3333, 0.3857], ["N", 0.8333, 0.6667, 0.3857], ["N", 0.8333, 0.1667, 0.3857], ["Ga", 0.0, 0.5, 0.3472], ["Ga", 0.1667, 0.8333, 0.3472], ["Ga", 0.0, 0.0, 0.3472], ["Ga", 0.1667, 0.3333, 0.3472], ["Ga", 0.3333, 0.6667, 0.3472], ["Ga", 0.3333, 0.1667, 0.3472], ["Ga", 0.5, 0.5, 0.3472], ["Ga", 0.6667, 0.8333, 0.3472], ["Ga", 0.5, 0.0, 0.3472], ["Ga", 0.6667, 0.3333, 0.3472], ["Ga", 0.8333, 0.6667, 0.3472], ["Ga", 0.8333, 0.1667, 0.3472], ["N", 0.1667, 0.6667, 0.3346], ["N", 0.3333, 1.0, 0.3346], ["N", 0.1667, 0.1667, 0.3346], ["N", 0.3333, 0.5, 0.3346], ["N", 0.5, 0.8333, 0.3346], ["N", 0.5, 0.3333, 0.3346], ["N", 0.6667, 0.6667, 0.3346], ["N", 0.8333, 1.0, 0.3346], ["N", 0.6667, 0.1667, 0.3346], ["N", 0.8333, 0.5, 0.3346], ["N", 0.0, 0.8333, 0.3346], ["N", 1.0, 0.3333, 0.3346], ["H", 0.3333, 1.0, 0.3146], ["H", 0.1667, 0.1667, 0.3146], ["H", 0.3333, 0.5, 0.3146], ["H", 0.5, 0.8333, 0.3146], ["H", 0.6667, 0.6667, 0.3146], ["H", 0.6667, 0.1667, 0.3146], ["H", 0.8333, 0.5, 0.3146], ["H", 0.0, 0.8333, 0.3146], ["H", 1.0, 0.3333, 0.3146], ["Ga", 0.0014, 0.5045, 0.9992], ["Ga", 0.1675, 0.8335, 0.0042], ["Ga", 0.0295, 0.0094, 0.9983], ["Ga", 0.1599, 0.3301, 0.9978], ["Ga", 0.3379, 0.6657, 0.9979], ["Ga", 0.3187, 0.1548, 0.0002], ["Ga", 0.4908, 0.4842, 0.9987], ["Ga", 0.6706, 0.8262, 0.9995], ["Ga", 0.4975, 0.9952, 0.0003], ["Ga", 0.6728, 0.3273, 0.9975], ["Ga", 0.8254, 0.6588, 0.9974], ["Ga", 0.8356, 0.1632, 0.0078], ["N", 0.1717, 0.6685, 0.0123], ["N", 0.3332, 0.9975, 0.0138], ["N", 0.1691, 0.1777, 0.0151], ["N", 0.328, 0.4958, 0.0116], ["N", 0.5045, 0.8315, 0.0124], ["N", 0.4997, 0.3184, 0.0111], ["N", 0.6605, 0.6556, 0.0122], ["N", 0.8456, 0.998, 0.0106], ["N", 0.6664, 0.1609, 0.0131], ["N", 0.8319, 0.4969, 0.0121], ["N", 0.9963, 0.8285, 0.0114], ["N", 0.9987, 0.3362, 0.0128], ["Ga", 0.1682, 0.6663, 0.051], ["Ga", 0.3341, 0.0009, 0.0518], ["Ga", 0.1671, 0.1689, 0.0519], ["Ga", 0.3327, 0.4992, 0.0499], ["Ga", 0.4999, 0.8322, 0.0504], ["Ga", 0.5002, 0.3314, 0.0498], ["Ga", 0.6653, 0.6639, 0.0503], ["Ga", 0.8349, 0.997, 0.0509], ["Ga", 0.6645, 0.1668, 0.0516], ["Ga", 0.8327, 0.4997, 0.0501], ["Ga", 0.9977, 0.8319, 0.0507], ["Ga", 0.003, 0.3363, 0.0514], ["N", 0.0, 0.5, 0.0636], ["N", 0.1667, 0.8333, 0.0636], ["N", 0.0, 0.0, 0.0636], ["N", 0.1667, 0.3333, 0.0636], ["N", 0.3333, 0.6667, 0.0636], ["N", 0.3333, 0.1667, 0.0636], ["N", 0.5, 0.5, 0.0636], ["N", 0.6667, 0.8333, 0.0636], ["N", 0.5, 0.0, 0.0636], ["N", 0.6667, 0.3333, 0.0636], ["N", 0.8333, 0.6667, 0.0636], ["N", 0.8333, 0.1667, 0.0636], ["Ga", 0.0, 0.5, 0.1021], ["Ga", 0.1667, 0.8333, 0.1021], ["Ga", 0.0, 0.0, 0.1021], ["Ga", 0.1667, 0.3333, 0.1021], ["Ga", 0.3333, 0.6667, 0.1021], ["Ga", 0.3333, 0.1667, 0.1021], ["Ga", 0.5, 0.5, 0.1021], ["Ga", 0.6667, 0.8333, 0.1021], ["Ga", 0.5, 0.0, 0.1021], ["Ga", 0.6667, 0.3333, 0.1021], ["Ga", 0.8333, 0.6667, 0.1021], ["Ga", 0.8333, 0.1667, 0.1021], ["N", 0.1667, 0.6667, 0.1147], ["N", 0.3333, 1.0, 0.1147], ["N", 0.1667, 0.1667, 0.1147], ["N", 0.3333, 0.5, 0.1147], ["N", 0.5, 0.8333, 0.1147], ["N", 0.5, 0.3333, 0.1147], ["N", 0.6667, 0.6667, 0.1147], ["N", 0.8333, 1.0, 0.1147], ["N", 0.6667, 0.1667, 0.1147], ["N", 0.8333, 0.5, 0.1147], ["N", 0.0, 0.8333, 0.1147], ["N", 1.0, 0.3333, 0.1147], ["Ga", 0.1667, 0.6667, 0.1531], ["Ga", 0.3333, 1.0, 0.1531], ["Ga", 0.1667, 0.1667, 0.1531], ["Ga", 0.3333, 0.5, 0.1531], ["Ga", 0.5, 0.8333, 0.1531], ["Ga", 0.5, 0.3333, 0.1531], ["Ga", 0.6667, 0.6667, 0.1531], ["Ga", 0.8333, 1.0, 0.1531], ["Ga", 0.6667, 0.1667, 0.1531], ["Ga", 0.8333, 0.5, 0.1531], ["Ga", 0.0, 0.8333, 0.1531], ["Ga", 1.0, 0.3333, 0.1531], ["N", 0.0, 0.5, 0.1657], ["N", 0.1667, 0.8333, 0.1657], ["N", 0.0, 0.0, 0.1657], ["N", 0.1667, 0.3333, 0.1657], ["N", 0.3333, 0.6667, 0.1657], ["N", 0.3333, 0.1667, 0.1657], ["N", 0.5, 0.5, 0.1657], ["N", 0.6667, 0.8333, 0.1657], ["N", 0.5, 0.0, 0.1657], ["N", 0.6667, 0.3333, 0.1657], ["N", 0.8333, 0.6667, 0.1657], ["N", 0.8333, 0.1667, 0.1657], ["Ga", 0.0, 0.5, 0.2042], ["Ga", 0.1667, 0.8333, 0.2042], ["Ga", 0.0, 0.0, 0.2042], ["Ga", 0.1667, 0.3333, 0.2042], ["Ga", 0.3333, 0.6667, 0.2042], ["Ga", 0.3333, 0.1667, 0.2042], ["Ga", 0.5, 0.5, 0.2042], ["Ga", 0.6667, 0.8333, 0.2042], ["Ga", 0.5, 0.0, 0.2042], ["Ga", 0.6667, 0.3333, 0.2042], ["Ga", 0.8333, 0.6667, 0.2042], ["Ga", 0.8333, 0.1667, 0.2042], ["N", 0.1667, 0.6667, 0.2167], ["N", 0.3333, 1.0, 0.2167], ["N", 0.1667, 0.1667, 0.2167], ["N", 0.3333, 0.5, 0.2167], ["N", 0.5, 0.8333, 0.2167], ["N", 0.5, 0.3333, 0.2167], ["N", 0.6667, 0.6667, 0.2167], ["N", 0.8333, 1.0, 0.2167], ["N", 0.6667, 0.1667, 0.2167], ["N", 0.8333, 0.5, 0.2167], ["N", 0.0, 0.8333, 0.2167], ["N", 1.0, 0.3333, 0.2167], ["H", 0.3333, 1.0, 0.2368], ["H", 0.1667, 0.1667, 0.2368], ["H", 0.3333, 0.5, 0.2368], ["H", 0.5, 0.8333, 0.2368], ["H", 0.6667, 0.6667, 0.2368], ["H", 0.6667, 0.1667, 0.2368], ["H", 0.8333, 0.5, 0.2368], ["H", 0.0, 0.8333, 0.2368], ["H", 1.0, 0.3333, 0.2368], ["Ca", 0.3297, 0.8836, 0.7322], ["O", 0.4108, 0.0873, 0.6928], ["Y", 0.7642, 0.1232, 0.7741], ["Y", 0.193, 0.3212, 0.6714], ["Y", 0.972, 0.5153, 0.7161], ["O", 0.9925, 0.8898, 0.6452], ["Ca", 0.1099, 0.7161, 0.6105], ["Ca", 0.3062, 0.1006, 0.8305], ["Ca", 0.5407, 0.9628, 0.6673], ["O", 0.6628, 0.868, 0.6443], ["O", 0.0574, 0.0425, 0.6972], ["O", 0.3473, 0.6697, 0.962], ["O", 0.1874, 0.3252, 0.5894], ["O", 0.7439, 0.0556, 0.6955], ["Y", 0.5261, 0.2848, 0.668], ["O", 0.0213, 0.5248, 0.964], ["Ca", 0.94, 0.8564, 0.7289], ["O", 0.8401, 0.9939, 0.7464], ["O", 0.6219, 0.1597, 0.6445], ["O", 0.4532, 0.4303, 0.9649], ["O", 0.8734, 0.2355, 0.5861], ["O", 0.4004, 0.1869, 0.916], ["O", 0.2692, 0.1838, 0.651], ["O", 0.1471, 0.1709, 0.8321], ["O", 0.6966, 0.9727, 0.8054], ["O", 0.5681, 0.3368, 0.7455], ["Y", 0.4682, 0.1518, 0.7765], ["O", 0.9822, 0.1929, 0.6491], ["Ca", 0.7892, 0.4713, 0.7729], ["O", 0.5219, 0.9864, 0.5881], ["O", 0.6453, 0.2954, 0.585], ["Ca", 0.9523, 0.3829, 0.869], ["O", 0.6847, 0.0503, 0.9207], ["Y", 0.5319, 0.8517, 0.9436], ["O", 0.6381, 0.8214, 0.5874], ["Ca", 0.5519, 0.1508, 0.9345], ["Ca", 0.5978, 0.6001, 0.9381], ["O", 0.9369, 0.9854, 0.588], ["Ca", 0.883, 0.659, 0.6647], ["Y", 0.8474, 0.4974, 0.9388], ["Ca", 0.8785, 0.2183, 0.941], ["O", 0.5286, 0.3333, 0.6286], ["O", 0.8033, 0.1349, 0.8585], ["Ca", 0.4425, 0.7733, 0.6101], ["O", 0.5302, 0.8649, 0.8544], ["Ca", 0.2841, 0.2569, 0.9411], ["O", 0.4181, 0.5876, 0.8039], ["O", 0.287, 0.0412, 0.7495], ["O", 0.5574, 0.6305, 0.7385], ["Ca", 0.7496, 0.0393, 0.6062], ["O", 0.4278, 0.7707, 0.752], ["O", 0.5505, 0.5202, 0.5878], ["Ca", 0.663, 0.5323, 0.7179], ["Ca", 0.6316, 0.7062, 0.8268], ["Ca", 0.3337, 0.2176, 0.7235], ["O", 0.1937, 0.6455, 0.7204], ["Ca", 0.9702, 0.187, 0.7212], ["O", 0.9577, 0.4003, 0.9149], ["Ca", 0.6401, 0.394, 0.8289], ["O", 0.8305, 0.4874, 0.8552], ["O", 0.7571, 0.4077, 0.6893], ["O", 0.703, 0.5724, 0.7993], ["O", 0.4474, 0.7367, 0.6931], ["O", 0.4195, 0.2855, 0.8015], ["Ca", 0.8023, 0.6424, 0.8742], ["Ca", 0.9153, 0.0462, 0.8356], ["Ca", 0.3925, 0.5953, 0.8802], ["O", 0.4792, 0.4343, 0.6877], ["O", 0.1049, 0.2935, 0.9624], ["Ca", 0.4445, 0.8051, 0.7955], ["O", 0.7188, 0.3088, 0.9623], ["Y", 0.4914, 0.3486, 0.8887], ["O", 0.5042, 0.2001, 0.8544], ["O", 0.8822, 0.624, 0.7371], ["O", 0.3343, 0.5114, 0.6463], ["Y", 0.7329, 0.4748, 0.6101], ["O", 0.7991, 0.8404, 0.8592], ["O", 0.6955, 0.2533, 0.7961], ["O", 0.698, 0.6095, 0.6408], ["O", 0.4814, 0.9943, 0.9651], ["O", 0.8781, 0.3183, 0.7408], ["O", 0.319, 0.8239, 0.6433], ["Y", 0.6004, 0.0722, 0.8363], ["Y", 0.3804, 0.3871, 0.6119], ["Y", 0.6318, 0.8605, 0.7286], ["O", 0.9314, 0.5075, 0.6314], ["Y", 0.1797, 0.9761, 0.6722], ["O", 0.5551, 0.7487, 0.9088], ["Ca", 0.6604, 0.2109, 0.7189], ["O", 0.1856, 0.903, 0.5883], ["O", 0.1911, 0.4661, 0.8562], ["Ca", 0.7871, 0.7821, 0.6092], ["Y", 0.3432, 0.5765, 0.7283], ["O", 0.6925, 0.503, 0.9092], ["O", 0.3668, 0.4307, 0.909], ["Y", 0.481, 0.1328, 0.6083], ["O", 0.092, 0.753, 0.6849], ["Ca", 0.1743, 0.4961, 0.9398], ["Ca", 0.8553, 0.3095, 0.6597], ["Y", 0.2277, 0.6624, 0.6744], ["Y", 0.2943, 0.3991, 0.8302], ["O", 0.2139, 0.3422, 0.7172], ["Ca", 0.1261, 0.0575, 0.61], ["O", 0.7615, 0.7675, 0.6942], ["O", 0.4148, 0.9927, 0.8078], ["Y", 0.8645, 0.975, 0.6686], ["O", 0.8745, 0.6599, 0.5872], ["O", 0.5054, 0.4998, 0.8538], ["O", 0.6766, 0.8203, 0.9641], ["O", 0.1803, 0.0532, 0.9731], ["O", 0.244, 0.6294, 0.5884], ["O", 0.0663, 0.4394, 0.6813], ["Ca", 0.0528, 0.3872, 0.6086], ["O", 0.585, 0.0468, 0.7493], ["Ca", 0.5111, 0.4924, 0.7772], ["Y", 0.6891, 0.9303, 0.8835], ["Y", 0.5582, 0.6428, 0.6664], ["O", 0.8066, 0.6356, 0.9621], ["O", 0.3404, 0.1926, 0.5887]]}, "definitions": "The barrier for holes is the channel's valence edge less the insulator's, and that for electrons is the insulator's conduction edge less the channel's. By our own rule, the glass's valence edge passes over one filled level for every 20 anions, which in oxides usually puts it 0.2 to 0.7 eV under the highest, and with nitrogen can put it further. Its conduction edge passes over up to as many empty levels that are spread over fewer than ten atoms.", "notes_on_the_results": {"caveats": ["Half or more of this design's stacks partly crystallised, so its mean barriers aren't those of a wholly amorphous insulator."]}, "run_times": ["r²SCAN and HSE06 on the channel's crystal (4 atoms): 11 s on 16 vCPUs (Intel Xeon).", "melt, quench and vibrations of the glass with PET-MAD, 6 runs (110 atoms): 2,236 to 2,325 s each on 4 vCPUs (AMD EPYC).", "r²SCAN relaxation of the glass in the DFT code, 6 runs (110 atoms): 191 to 569 s each on 16 vCPUs (Intel Xeon).", "levels of the glass in the DFT code, once with HSE06 and twice with dielectric-dependent PBE0, 6 runs (110 atoms): 421 to 804 s each on 16 vCPUs (Intel Xeon).", "melt and quench of the insulator on the channel with PET-MAD, 10 runs (287 atoms): 636 to 1,698 s each on 16 vCPUs (AMD EPYC, Intel Xeon).", "r²SCAN relaxation of the stack in the DFT code, 10 runs (377 atoms): 643 to 1,570 s each on 16 vCPUs (Intel Xeon)."]}